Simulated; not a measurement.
{"material": "amorphous Al₉₀Si₁₀ oxynitride with 27% N", "nominal_atomic_percent": {"Al": 38.04, "N": 15.59, "O": 42.14, "Si": 4.23}, "how_its_cells_were_made": "The learned potential PET-MAD-S 1.6 cooled 6 melts of about 98 atoms (starting temperature 3500 to 4000 K) at 77 to 87 K/ps, with its pressure corrected to DFT's, to 45% of their starting temperature, and then to 300 K in a few ps. VASP, in r²SCAN+rVV10 without spin, then relaxed each glass's atoms and volume at 0 K. Springs kept the hot anions from pairing. So fast a quench leaves more disorder than a real glass has, and the composition may really crystallise or unmix.", "cell": "Number 5 of 6. One cell's values scatter about the glass's.", "atoms_in_the_cell": {"Al": 38, "N": 16, "O": 43, "Si": 5}, "structure": {"method": "A learned potential's quench, last relaxed in r²SCAN+rVV10 by our DFT code.", "cubic_cell_side_angstrom": 10.419, "positions_angstrom": {"Al": [[1.36, 8.95, 5.96], [5.1, 3.85, 2.82], [9.52, 8.05, 2.63], [3.85, 7.62, 9.74], [5.12, 6.76, 6.73], [8.85, 7.56, 7.58], [2.56, 5.85, 4.97], [4.67, 0.67, 5.48], [3.37, 1.9, 7.81], [6.76, 9.84, 3.7], [1.52, 0.98, 5.4], [4.87, 3.26, 10.28], [2.29, 1.78, 2.42], [9.78, 4.07, 9.02], [6.34, 9.02, 7.57], [1.4, 6.48, 9.91], [10.01, 5.26, 0.99], [6.9, 5.04, 8.62], [3.56, 4.78, 7.92], [8.2, 0.15, 8.82], [7.82, 3.14, 0.91], [4.98, 0.17, 9.83], [3.23, 3.2, 5.12], [8.69, 10.24, 5.83], [5.62, 3.71, 6.01], [5.49, 1.26, 2.23], [8.5, 3.0, 6.68], [0.15, 1.31, 7.57], [5.92, 8.62, 1.44], [10.38, 1.84, 10.38], [3.67, 9.39, 7.36], [2.9, 8.91, 1.33], [4.55, 6.92, 3.46], [7.86, 7.36, 5.04], [3.08, 5.45, 1.53], [0.92, 9.09, 9.08], [3.5, 9.73, 3.69], [8.62, 7.56, 10.17]], "N": [[4.52, 9.16, 0.41], [6.8, 10.23, 1.87], [7.29, 3.38, 5.42], [5.11, 0.24, 3.8], [8.16, 9.28, 7.38], [2.85, 10.06, 5.39], [9.25, 6.73, 6.03], [1.97, 8.22, 10.31], [0.73, 5.09, 4.46], [4.71, 7.98, 8.1], [1.68, 2.44, 4.22], [8.53, 1.38, 0.24], [6.73, 2.75, 2.56], [5.4, 5.02, 7.43], [0.11, 10.38, 5.96], [4.37, 2.26, 6.29]], "O": [[8.18, 4.96, 1.58], [9.68, 7.06, 1.13], [4.25, 4.16, 1.2], [2.81, 6.01, 8.92], [3.22, 5.62, 3.27], [6.61, 7.43, 6.23], [0.21, 7.76, 3.87], [1.26, 2.03, 1.08], [8.34, 4.13, 8.04], [0.13, 0.26, 9.12], [8.06, 9.04, 4.6], [10.02, 7.91, 8.88], [7.05, 7.26, 0.97], [0.28, 2.67, 8.76], [8.68, 1.39, 7.45], [1.55, 7.16, 5.76], [3.72, 3.27, 8.9], [4.15, 6.78, 5.25], [4.7, 4.03, 4.53], [9.33, 3.04, 3.6], [10.34, 5.59, 9.52], [8.19, 6.85, 3.33], [4.04, 6.7, 0.83], [9.55, 3.61, 0.34], [3.31, 8.17, 2.95], [5.08, 1.61, 0.42], [3.72, 0.37, 8.57], [9.42, 9.69, 2.07], [7.82, 0.96, 4.51], [1.84, 1.68, 7.03], [6.4, 0.0, 8.85], [3.97, 2.31, 2.74], [10.14, 2.99, 6.05], [2.54, 0.01, 2.35], [7.76, 6.64, 8.84], [5.86, 5.59, 2.83], [5.25, 9.88, 6.5], [6.54, 3.9, 10.02], [1.41, 5.45, 1.05], [5.87, 8.12, 3.19], [2.8, 4.56, 6.28], [8.29, 9.29, 10.22], [1.94, 8.97, 7.64]], "Si": [[7.24, 6.15, 2.18], [0.14, 6.57, 5.01], [8.3, 10.35, 1.1], [7.76, 2.56, 4.0], [0.23, 3.47, 4.54]]}}, "density": {"method": "The volume that VASP's r²SCAN+rVV10 gave after the learned potential's quench.", "known_error": "It was 4% from the measured density (root mean square) in 45 oxide glasses and dense films.", "g_per_cm3": 3.05}, "thermal_conductivity": {"method": "Calculated by the harmonic theory of Allen and Feldman, in r²SCAN+rVV10 without spin, by our plane-wave PAW DFT code. That relaxed the cell's atoms again at its volume, to 0.003 eV/Å, and found its force constants by perturbation theory, at 500 eV and Γ. They were interpolated to 4×4×4 wavevectors, with the long-ranged forces of the Born charges. A mode's diffusivity sums its couplings to the others by the heat flux, and we gave that sum's delta function a Gaussian's standard deviation of 1.5 meV, which is four spacings of the lower half of the modes. The modes have Bose–Einstein statistics, and the structure is frozen at every temperature. Anharmonicity, the long free paths of sound waves, any electrons' heat and a film's interfaces are left out.", "known_error": "It usually reads low, and it failed its check on films. For about 55 bulk oxide glasses at room temperature, it gave a median 0.8 of the measured value, and 0.65 to 1.1 for eight in ten. About a quarter of those were measured as diffusivities, which we multiplied by our own heat capacities. For 19 oxide and nitride films the median was 0.8 too, but that range was 0.5 to 1.6, and it predicted the changes between one laboratory's films no better than assuming none. In–Zn and In–Ga–Zn oxides read 0.45 to 0.75, and no oxide of Hf or Zr could be checked. Other temperatures are nearly unchecked, and the cold values can be much lower still, as Si₃N₄'s was at 100 K.", "cautions": ["Some of these results are doubtful; see the notes after them."], "at_300_k_w_per_m_k": 1.46, "along_x_y_and_z_at_300_k_w_per_m_k": [1.39, 1.54, 1.44], "by_temperature_w_per_m_k": {"100 K": 0.549, "150 K": 0.878, "200 K": 1.13, "250 K": 1.32, "300 K": 1.46, "400 K": 1.64, "500 K": 1.74, "600 K": 1.8}, "notes_on_the_results": {"cautions": ["In this cell, halving or doubling the Gaussian changes the value at 100 K by 11%."]}}, "dielectric_response": {"method": "Perturbation theory in r²SCAN+rVV10 by our DFT code, on a shifted 2×2×2 mesh, with the ions' part from the harmonic modes at Γ. One soft mode can dominate that part in a cell.", "known_error": "These weren't themselves checked against measurements. In 356 oxide cells both constants were a median 2% above those of a method in VASP, whose static constant erred by about 25% against measured oxides. That one was 1.6 to 1.8 times too high for five of nine films with much La or Zr, and only 0.4 to 0.6 of the four highest measured constants, those of Nb₂O₅, SrTa₂O₆, LaLuO₃ and a bismuth borate.", "electronic_dielectric_constant": 3.14, "static_dielectric_constant": 8.56, "mean_born_charges_e": {"Al": 2.71, "N": -2.22, "O": -1.93, "Si": 3.12}}, "run_times": ["r²SCAN+rVV10 relaxation, perturbation theory with a field and Allen–Feldman sums in our DFT code (102 atoms): 350 s on 16 vCPUs (AMD EPYC)."]}